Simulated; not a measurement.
{"subject": "A step of wet etching: the Si–C bond of Si(OH)₂–CH₂ in the ring Si(OH)₂CH₂(SiH₂CH₂), attacked in water by F⁻, with 3 further water molecules", "context": "The cluster is a free molecule that stands for one site of SiC or SiCO, with no lattice to hold it. The etchant is met in ammonium fluoride and buffered HF. Clusters and etchants are crossed systematically, so this needn't be a workable etch, and one step's rate isn't a film's etch rate.", "cluster_smiles": "O[Si:1]1(O)C[SiH2][CH2:2]1", "etchant_smiles": "[F-:3]", "numbered_atoms": "1 is the centre, 2 leaves it, and 3 or an atom like it attacks. Protons on N, O, S and halogens are free to move, so the names are of the starting forms.", "total_charge": -1, "method": {"search": "A learned potential (OrbMol-v2), with a correction for the solvent that we fitted to DFT, searched at random for the complexes, intermediates and saddles, with protons passing directly or by way of the other molecules. It kept only paths on which the named etchant breaks the named bond, though a water may bind the centre too, and which leave the cluster's other bonds whole. So an attack by another of the molecules, on another bond or on a capping group may be faster. Most of that search ran on a quicker network that we taught to copy the potential, which then refined the lowest. All structures are closed shells, so no path by way of radicals, or of the solid's own electrons and holes, was searched.", "structures_and_vibrations": "B3LYP-D4 in PySCF, in a C-PCM continuum of water with SMD's radii (but at least 2 Å for metals), then converged the lowest candidates, followed each saddle downhill to both its ends by relaxations in short steps, and gave the vibrations, by differences of its forces. Its basis is def2-SVP on H to F, and def2-TZVP on heavier atoms without the main groups' f functions, with diffuse functions on N, chalcogens and halogens. Every structure, vibration and energy here is from DFT or beyond. ", "energies": "Final energies are single points by PySCF, in the def2-TZVPD basis with density fitting, in SMD's continuum of water at 25 °C, with SMD18's radii for Br and I and at least 2 Å for each metal. Elements past Kr have def2's scalar-relativistic core potentials, and there is no other relativity, no spin–orbit coupling and no counterpoise correction. The second continuum is C-PCM, with 1.2 times the van der Waals radii (1.32 Å for H, and at least 2.4 Å for metals) and no surface tensions. The values in a vacuum are on the same structures. There most ions with two or more negative charges don't bind their last electrons, which only the basis holds in. CCSD(T) is a composite estimate of its basis limit in a vacuum, with ωB97M-V's solvation energy added: Hartree–Fock in quadruple zeta, MP2's correlation extrapolated from triple and quadruple zeta (both by PySCF), and Psi4's DLPNO-CCSD(T) less its local MP2 in triple zeta, with its normal cut-offs, but for a tight one on pairs and looser ones on triples. The bases are jun-cc-pV(n+d)Z for H, B to F and Al to Cl, cc-pwCVnZ for the d block, and aug-cc-pwCVnZ less its highest diffuse shell for the heavier p block, with core potentials from Cu on. The d block's outer cores and the heavier p block's d shells are correlated, and other cores are frozen. On 14 small reactions of ours, the local approximation was 0.014 eV (0.6% of their mean size) from canonical CCSD(T) on average, and at most 0.04 eV (3%), and bound every complex a little too weakly.", "charges_and_bond_orders": "Charges, Wiberg's bond orders (both in intrinsic atomic orbitals) and frontier levels are ωB97M-V's in SMD. Atoms are numbered by their lines in that point's own structure, and angles are in degrees.", "free_energies": "A free energy adds to each method's energy the zero-point and thermal terms of a rigid rotor and harmonic oscillator, with Grimme's free-rotor entropy for soft modes, at 1 mol/L. Each state is the lowest arrangement that was found for it, with no symmetry number or entropy of conformers, so values are for one bond. Changes of conformer and of hydrogen bonds, the moves of protons away from an intermediate's centre or within the reactants' and products' complexes, and a metal's uptake of water are all taken to be fast.", "barriers_and_rates": "The barrier is the largest rise in free energy along the path, from the separate reactants, their complex, or any intermediate that is reached before that rise's top. B3LYP-D4, with estimated thermal terms, judges which minima off the path are so reached. But where such a minimum seemed deep enough to raise the barrier, and its way in lay within about 30 kJ/mol of that top, ωB97M-V at 25 °C settles it for all methods. Every method's barrier is along the path that is lowest by ωB97M-V, which needn't be its own lowest. Rates are Eyring's, with no tunnelling or recrossing. The continuum is that of pure water at 25 °C at every temperature, which is a rough stand-in for a hot or concentrated bath, and its own entropy is counted in the energy. Bringing molecules together costs a gas's entropy here, so a barrier from the separate reactants probably grows too fast with temperature, by roughly 15 kJ/mol in 100 K, and these rates give no reliable activation energy."}, "known_errors": "These calculations missed their check against measurements, in every method. On 31 measured rates of molecules in water, ωB97M-V's barriers are 13 kJ/mol (17%) off on average, which is over a hundredfold in rate. It orders 49 of 53 clearly different pairs of molecules' rates rightly, but its differences are about as far off as the measured ones are large. Against 19 etch rates of Si, Ge and their compounds, each taken as one site's barrier, it's 27 kJ/mol (30%) off, and orders only 16 of 21 clear pairs rightly, so it doesn't predict selectivities. Its 22 activation energies are 30 kJ/mol (51%) too low on average. No molecule tested an oxidation, fluoride's attack on Si, or any bond of Si or Ge but Si–O, and nothing tested HfO₂, ZrO₂, a low-k film or any III–V compound but AlN. In our own tests, three new searches in place of the one, with an earlier and less thorough way of following them up, moved 102 barriers by 4 kJ/mol (6%) on average, 13 of them by over 10, and by at most 26. Converging and vibrating the structures again in a triple-zeta basis on every atom moved 21 smaller cases' barriers by 1.2 kJ/mol (1.4%) on average, and by at most 4. The forces leave out the grid's response. Adding it, on a finer grid, moved 34 structures' free energies by 0.3 kJ/mol on average (0.4% of a typical barrier), and by at most 3.", "separate_reactants": {"about": "The zero of every level is the cluster alone at 1 mol/L, and the etchant together with its waters at 1 mol/L, each in the continuum.", "cluster": {"centre": "Si2", "centre's_charge": 1.72, "centre's_neighbours": [{"atoms": "Si2–C6", "group": "CH₂(Si), which leaves", "length_ang": 1.874, "bond_order": 0.78, "charge": -1.14}, {"atoms": "Si2–O1", "group": "OH", "length_ang": 1.655, "bond_order": 0.76, "charge": -0.9, "hydrogen_bonds_accepted": 0, "angle_from_the_leaving_atom": 110}, {"atoms": "Si2–O3", "group": "OH", "length_ang": 1.656, "bond_order": 0.76, "charge": -0.91, "hydrogen_bonds_accepted": 0, "angle_from_the_leaving_atom": 115}, {"atoms": "Si2–C4", "group": "CH₂(Si)", "length_ang": 1.874, "bond_order": 0.78, "charge": -1.14, "angle_from_the_leaving_atom": 94}], "highest_filled_eV": -10.122, "lowest_empty_eV": 0.829}, "etchant_with_its_waters": {"molecules": "F⁻ + 3 H₂O", "highest_filled_eV": -11.043, "imaginary_modes_counted_as_real_per_cm": ["44i"]}}, "mechanism": "associative: the centre takes a new group, and the bond breaks afterwards", "lowest_path_found": [{"point": "the reactants' complex", "molecules": "Si₂C₂H₈O₂ + F⁻ + 3 H₂O", "free_energy_at_25_C_kJ_per_mol": {"ωB97M-V": 18.8, "PBE0-D3(BJ)": 14.2, "r²SCAN-D4": 8.7, "LC-ωPBE-D3(BJ)": 23.1, "CCSD(T)": 22.0, "ωB97M-V in C-PCM": 14.1}, "energy_without_thermal_terms_by_ωB97M-V_kJ_per_mol": -57.7, "centre": "Si2", "centre's_charge": 1.7, "centre's_neighbours": [{"atoms": "Si2–C6", "group": "CH₂(Si), which leaves", "length_ang": 1.893, "bond_order": 0.74, "charge": -1.15}, {"atoms": "Si2–O1", "group": "OH", "length_ang": 1.642, "bond_order": 0.8, "charge": -0.95, "hydrogen_bonds_accepted": 0, "angle_from_the_leaving_atom": 114}, {"atoms": "Si2–O3", "group": "OH", "length_ang": 1.649, "bond_order": 0.77, "charge": -0.94, "hydrogen_bonds_accepted": 0, "angle_from_the_leaving_atom": 113}, {"atoms": "Si2–C4", "group": "CH₂(Si)", "length_ang": 1.878, "bond_order": 0.79, "charge": -1.12, "angle_from_the_leaving_atom": 93}], "imaginary_modes_counted_as_real_per_cm": ["11i"]}, {"point": "saddle 1", "what": "Between the two ends of its descents, Si2–F7 forms.", "unstable_mode_per_cm": "145i", "that_mode_mostly_changes": ["Si2–F7"], "free_energy_at_25_C_kJ_per_mol": {"ωB97M-V": 49.0, "PBE0-D3(BJ)": 54.8, "r²SCAN-D4": 47.2, "LC-ωPBE-D3(BJ)": 57.8, "CCSD(T)": 53.8, "ωB97M-V in C-PCM": 44.4}, "energy_without_thermal_terms_by_ωB97M-V_kJ_per_mol": -23.5, "centre": "Si2", "centre's_charge": 1.7, "centre's_neighbours": [{"atoms": "Si2–C6", "group": "CH₂(Si), which leaves", "length_ang": 1.897, "bond_order": 0.74, "charge": -1.12}, {"atoms": "Si2–O1", "group": "OH", "length_ang": 1.673, "bond_order": 0.74, "charge": -0.91, "hydrogen_bonds_accepted": 0, "angle_from_the_leaving_atom": 119}, {"atoms": "Si2–O3", "group": "OH", "length_ang": 1.684, "bond_order": 0.7, "charge": -0.89, "hydrogen_bonds_accepted": 1, "angle_from_the_leaving_atom": 118}, {"atoms": "Si2–C4", "group": "CH₂(Si)", "length_ang": 1.927, "bond_order": 0.71, "charge": -1.12, "angle_from_the_leaving_atom": 90}, {"atoms": "Si2–F7", "group": "F", "length_ang": 2.186, "bond_order": 0.22, "charge": -0.7, "hydrogen_bonds_accepted": 1, "angle_from_the_leaving_atom": 88}], "other_imaginary_modes_counted_as_real_per_cm": ["17i"]}, {"point": "intermediate 1", "what": "an adduct", "molecules": "Si₂C₂H₈O₂F⁻ + 3 H₂O", "free_energy_at_25_C_kJ_per_mol": {"ωB97M-V": 40.8, "PBE0-D3(BJ)": 47.7, "r²SCAN-D4": 37.7, "LC-ωPBE-D3(BJ)": 51.9, "CCSD(T)": 43.0, "ωB97M-V in C-PCM": 36.3}, "energy_without_thermal_terms_by_ωB97M-V_kJ_per_mol": -40.1, "centre": "Si2", "centre's_charge": 1.69, "centre's_neighbours": [{"atoms": "Si2–C6", "group": "CH₂(Si), which leaves", "length_ang": 1.973, "bond_order": 0.65, "charge": -1.12}, {"atoms": "Si2–O1", "group": "OH", "length_ang": 1.71, "bond_order": 0.67, "charge": -0.89, "hydrogen_bonds_accepted": 1, "angle_from_the_leaving_atom": 93}, {"atoms": "Si2–O3", "group": "OH", "length_ang": 1.71, "bond_order": 0.67, "charge": -0.87, "hydrogen_bonds_accepted": 1, "angle_from_the_leaving_atom": 94}, {"atoms": "Si2–C4", "group": "CH₂(Si)", "length_ang": 1.91, "bond_order": 0.74, "charge": -1.11, "angle_from_the_leaving_atom": 87}, {"atoms": "Si2–F7", "group": "F", "length_ang": 1.843, "bond_order": 0.4, "charge": -0.66, "hydrogen_bonds_accepted": 1, "angle_from_the_leaving_atom": 180}]}, {"point": "saddle 2", "what": "Between the two ends of its descents, Si2–C6 breaks and H11 moves from O1 to C6.", "unstable_mode_per_cm": "195i", "that_mode_mostly_changes": ["Si2–C6"], "free_energy_at_25_C_kJ_per_mol": {"ωB97M-V": 67.9, "PBE0-D3(BJ)": 73.6, "r²SCAN-D4": 63.2, "LC-ωPBE-D3(BJ)": 85.6, "CCSD(T)": 68.8, "ωB97M-V in C-PCM": 64.1}, "energy_without_thermal_terms_by_ωB97M-V_kJ_per_mol": -9.3, "centre": "Si2", "centre's_charge": 1.81, "centre's_neighbours": [{"atoms": "Si2–C6", "group": "CH₂(Si), which leaves", "length_ang": 2.669, "bond_order": 0.21, "charge": -1.24}, {"atoms": "Si2–O1", "group": "OH", "length_ang": 1.667, "bond_order": 0.71, "charge": -0.88, "hydrogen_bonds_accepted": 1, "angle_from_the_leaving_atom": 83}, {"atoms": "Si2–O3", "group": "OH", "length_ang": 1.671, "bond_order": 0.7, "charge": -0.88, "hydrogen_bonds_accepted": 1, "angle_from_the_leaving_atom": 86}, {"atoms": "Si2–C4", "group": "CH₂(Si)", "length_ang": 1.853, "bond_order": 0.8, "charge": -1.14, "angle_from_the_leaving_atom": 76}, {"atoms": "Si2–F7", "group": "F", "length_ang": 1.659, "bond_order": 0.56, "charge": -0.62, "hydrogen_bonds_accepted": 0, "angle_from_the_leaving_atom": 178}]}, {"point": "the products' complex", "molecules": "Si₂C₂H₈O₂F⁻ + 3 H₂O", "free_energy_at_25_C_kJ_per_mol": {"ωB97M-V": -131.8, "PBE0-D3(BJ)": -125.9, "r²SCAN-D4": -140.9, "LC-ωPBE-D3(BJ)": -124.8, "CCSD(T)": -133.8, "ωB97M-V in C-PCM": -134.1}, "energy_without_thermal_terms_by_ωB97M-V_kJ_per_mol": -203.4, "centre": "Si2", "centre's_charge": 1.84, "centre's_neighbours": [{"atoms": "Si2–C6", "group": "CH₃(Si), which leaves", "length_ang": 3.716, "bond_order": 0, "charge": -0.89}, {"atoms": "Si2–O1", "group": "OH", "length_ang": 1.654, "bond_order": 0.73, "charge": -0.95, "hydrogen_bonds_accepted": 0}, {"atoms": "Si2–O3", "group": "O", "length_ang": 1.586, "bond_order": 0.98, "charge": -1.09, "hydrogen_bonds_accepted": 2}, {"atoms": "Si2–C4", "group": "CH₂(Si)", "length_ang": 1.861, "bond_order": 0.73, "charge": -1.16}, {"atoms": "Si2–F7", "group": "F", "length_ang": 1.649, "bond_order": 0.57, "charge": -0.61, "hydrogen_bonds_accepted": 0}]}], "barrier": {"at_25_C_kJ_per_mol": {"ωB97M-V": 67.9, "PBE0-D3(BJ)": 73.6, "r²SCAN-D4": 63.2, "LC-ωPBE-D3(BJ)": 85.6, "CCSD(T)": 68.8, "ωB97M-V in C-PCM": 64.1}, "range_over_the_methods_kJ_per_mol": 22.4, "that_range_as_percent_of_ωB97M-V's_barrier": 33, "by_ωB97M-V_it_runs": "from the separate reactants to saddle 2", "its_parts_by_ωB97M-V_kJ_per_mol": {"energy_in_a_vacuum": -99.2, "the_continuum": 89.9, "zero_point_energy": 14.6, "thermal_enthalpy": -5.2, "minus_T_times_entropy": 67.8}, "the_same_rise_by_the_structures'_B3LYP-D4_kJ_per_mol": 93.9}, "rates": [{"celsius": 25, "barrier_by_ωB97M-V_kJ_per_mol": 67.9, "log10_of_the_rate_per_second_with_1_mol_per_L_of_etchant": {"ωB97M-V": 0.9, "PBE0-D3(BJ)": -0.1, "r²SCAN-D4": 1.7, "LC-ωPBE-D3(BJ)": -2.2, "CCSD(T)": 0.7, "ωB97M-V in C-PCM": 1.6}, "log10_of_the_dilute_rate_constant_from_the_separate_reactants_by_ωB97M-V_L_per_mol_s": 0.9}, {"celsius": 80, "barrier_by_ωB97M-V_kJ_per_mol": 79.8, "log10_of_the_rate_per_second_with_1_mol_per_L_of_etchant": {"ωB97M-V": 1.1, "PBE0-D3(BJ)": 0.2, "r²SCAN-D4": 1.8, "LC-ωPBE-D3(BJ)": -1.6, "CCSD(T)": 0.9, "ωB97M-V in C-PCM": 1.6}}], "net_reaction": {"about": "That bond's reaction with the neutral reagent, between separate molecules in the continuum with no explicit water, each at 1 mol/L but for water, which is pure. Against eight measured equilibria, ωB97M-V's net reactions are 28 kJ/mol (109%) too favourable for the four in which HF replaces a borate's OH, and 6 (47%) off on average for the rest. Against the NBS tables (Wagman et al., J. Phys. Chem. Ref. Data 11, Suppl. 2, 1982), ωB97M-V in SMD hydrates a lone HF 14 kJ/mol (43%) too weakly, and a water 4 kJ/mol (16%) too strongly, which by itself makes the side with HF too high.", "smiles": "F + O[Si]1(O)C[SiH2]C1 >> C[SiH2]C[Si](O)(O)F", "free_energy_at_25_C_kJ_per_mol": {"ωB97M-V": -191.6, "PBE0-D3(BJ)": -182.4, "r²SCAN-D4": -196.8, "LC-ωPBE-D3(BJ)": -188.6, "CCSD(T)": -191.0, "ωB97M-V in C-PCM": -191.4}, "energy_without_thermal_terms_by_ωB97M-V_kJ_per_mol": -231.7}, "other_saddles_or_held_points": {"about": "These are the structures' own B3LYP-D4 energies, with no thermal terms, above the reactants' complex. None is on the paths above.", "list": [{"between": ["the products' complex", "an intermediate with the bond broken and a new group on the centre"], "is_a_saddle": true, "energy_kJ_per_mol": 30.8, "changing_bonds_ang": ["C–H 1.60", "O–H 1.11"]}]}, "starts_in_the_search": 8149, "series": ["Si(OH)₂ in a ring of CH₂ and SiH₂, in which what changes is the ring's size", "Si(OH)₂–CH₂ in the ring Si(OH)₂CH₂(SiH₂CH₂) with each etchant"], "structures_ang": {"the separate cluster": ["O -1.714 1.531 0.023", "Si -0.494 0.537 -0.489", "O -0.257 0.656 -2.123", "C -0.641 -1.275 -0.031", "Si 0.983 -1.063 0.940", "C 1.034 0.803 0.562", "H -2.599 1.409 -0.355", "H 0.000 1.516 -2.490", "H -1.506 -1.510 0.609", "H -0.609 -1.992 -0.866", "H 0.877 -1.388 2.385", "H 2.122 -1.815 0.354", "H 0.872 1.437 1.448", "H 1.932 1.156 0.031"], "the reactants' complex": ["O -0.663 1.445 -0.678", "Si -0.804 -0.187 -0.784", "O -1.424 -0.871 0.582", "C -1.806 -0.701 -2.287", "Si -0.256 -1.608 -2.909", "C 0.761 -1.055 -1.404", "F 1.044 2.378 0.963", "O 2.419 0.224 1.448", "O 0.107 -0.572 2.793", "O -0.380 2.149 3.122", "H 0.020 1.828 -0.042", "H -0.878 -0.804 1.414", "H -2.134 0.130 -2.930", "H -2.670 -1.351 -2.077", "H -0.427 -3.082 -3.010", "H 0.258 -1.101 -4.208", "H 1.131 -1.876 -0.771", "H 1.601 -0.386 -1.650", "H 1.944 1.073 1.224", "H 2.473 -0.258 0.610", "H 0.986 -0.434 2.367", "H -0.158 0.345 3.038", "H -1.287 2.409 2.903", "H 0.146 2.306 2.287"], "saddle 1": ["O 0.548 -2.990 0.224", "Si 0.584 -1.332 0.001", "O 1.458 -0.397 1.096", "C 1.720 -1.192 -1.550", "Si 0.266 -0.443 -2.485", "C -0.836 -0.516 -0.954", "F -0.750 -1.434 1.729", "O -2.034 0.734 2.214", "O 1.556 2.283 0.224", "O -1.121 2.880 0.799", "H -1.533 -0.118 2.036", "H 0.981 -0.328 1.939", "H 2.089 -2.147 -1.955", "H 2.577 -0.510 -1.429", "H 0.493 0.931 -3.013", "H -0.228 -1.279 -3.616", "H -1.743 -1.135 -1.034", "H -1.125 0.465 -0.548", "H -1.961 0.880 3.169", "H -1.457 2.095 1.304", "H 1.613 1.352 0.525", "H -0.067 -3.217 0.940", "H -1.646 2.893 -0.015", "H 0.618 2.524 0.399"], "intermediate 1": ["O 0.980 1.146 -0.198", "Si 0.503 -0.494 -0.271", "O -0.620 -1.133 0.849", "C 1.399 -1.587 -1.556", "Si 0.364 -0.810 -2.920", "C -0.852 -0.151 -1.663", "F 1.775 -0.812 1.024", "O -2.667 0.516 1.557", "O 1.206 0.737 3.261", "O -0.606 2.407 1.764", "H 1.806 1.270 0.294", "H -0.209 -1.443 1.671", "H 1.101 -2.641 -1.400", "H 2.498 -1.543 -1.590", "H 1.106 0.260 -3.648", "H -0.157 -1.748 -3.960", "H -1.721 -0.825 -1.567", "H -1.222 0.879 -1.787", "H -1.981 -0.135 1.259", "H -3.223 0.666 0.778", "H 1.472 0.154 2.520", "H 0.558 1.350 2.852", "H -0.094 2.091 0.987", "H -1.415 1.847 1.743"], "saddle 2": ["O -0.346 0.320 1.683", "Si -0.129 -0.972 0.652", "O 1.036 -0.827 -0.537", "C -1.567 -2.093 0.320", "Si -2.286 -1.242 -1.202", "C -1.697 0.465 -0.960", "F 0.836 -1.836 1.688", "O 0.475 2.573 -0.787", "O 3.513 0.105 0.291", "O 1.955 2.010 1.641", "H -0.928 0.977 1.264", "H 0.716 -0.263 -1.260", "H -2.265 -2.021 1.173", "H -1.268 -3.148 0.212", "H -1.661 -1.852 -2.418", "H -3.753 -1.558 -1.328", "H -1.596 1.040 -1.898", "H -2.355 1.038 -0.278", "H 1.011 2.445 0.024", "H -0.156 1.811 -0.790", "H 3.980 0.478 -0.471", "H 2.684 -0.278 -0.080", "H 2.605 1.403 1.219", "H 1.195 1.426 1.844"], "the products' complex": ["O 0.928 0.652 -2.054", "Si 0.217 1.544 -0.857", "O -1.319 1.224 -0.624", "C 1.274 1.485 0.673", "Si 1.130 -0.063 1.718", "C 1.325 -1.633 0.719", "F 0.396 3.080 -1.430", "O -2.263 -1.181 -0.930", "O -2.461 1.852 1.674", "O -0.309 -1.698 -2.742", "H 0.498 -0.200 -2.316", "H -1.904 -0.245 -0.774", "H 1.021 2.349 1.314", "H 2.332 1.607 0.377", "H -0.192 -0.078 2.409", "H 2.163 -0.034 2.795", "H 0.499 -1.741 -0.001", "H 1.327 -2.519 1.375", "H -2.118 -1.651 -0.096", "H -1.049 -1.635 -2.081", "H -1.985 1.327 2.334", "H -2.011 1.621 0.806", "H 2.271 -1.619 0.154", "H 0.232 -2.444 -2.443"]}, "run_times": ["search by a learned potential (OrbMol-v2) plus a model of solvation (24 atoms): 666 s on 32 vCPUs (Intel Xeon).", "convergence of saddles, with the descents to their ends, by B3LYP-D4 in C-PCM water, in PySCF, 6 runs (24 atoms): 58 to 752 s each on 8 vCPUs (AMD EPYC, Intel Xeon).", "relaxation of the lowest candidates by B3LYP-D4 in C-PCM water, in PySCF, 3 runs (24 atoms): 286 to 413 s each on 8 vCPUs (AMD EPYC).", "vibrations by B3LYP-D4 in C-PCM water, in PySCF, 6 runs (16 to 24 atoms): 180 to 664 s each on 16 vCPUs (AMD EPYC, Intel Xeon).", "def2-TZVPD single points in PySCF, in four functionals in SMD water, and in ωB97M-V also in C-PCM and a vacuum, 10 runs (2 to 24 atoms): 11 to 729 s each on 4 vCPUs (AMD EPYC, Intel Xeon).", "search by a learned potential (OrbMol-v2) plus a model of solvation, 3 runs (10 to 16 atoms): 62 to 170 s each on 16 vCPUs (AMD EPYC, Intel Xeon).", "relaxation of the lowest candidates by B3LYP-D4 in C-PCM water, in PySCF, 4 runs (2 to 16 atoms): 12 to 215 s each on 4 vCPUs (AMD EPYC, Intel Xeon).", "vibrations by B3LYP-D4 in C-PCM water, in PySCF, 3 runs (2 to 14 atoms): 7 to 209 s each on 4 vCPUs (AMD EPYC, Intel Xeon).", "search by a learned potential (OrbMol-v2) plus a model of solvation (2 atoms): 11 s on 4 vCPUs (AMD EPYC)."]}